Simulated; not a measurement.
{"formula": "TiVCr", "space_group": "Amm2", "property": "relaxed structure and formation energy", "method": {"name": "r²SCAN", "program": "dft", "known_error": "On magnetic metals in our tests, it missed measured formation enthalpies by 0.08 eV per atom and volumes by 2% on average. Its competing phases and elements may have used any of our builds. Put on one zero, their energies agreed within 0.13 meV per atom in nine of ten, but about one magnetic run in fifty ended in another state."}, "notes": ["A learned potential took the relaxation's first steps, and DFT finished it. No distortion of lower symmetry was looked for, except any that an order of spins or orbitals brings, so the crystal may be unstable against one.", "The hull is built from a list of measured and predicted phases of these elements, in the same method. Most of those were relaxed by a learned potential and then loosely by DFT, which in a few left the potential's cell as it was.", "In our tests the cohesive energies of 22 transition metals missed by 0.4 eV per atom on average, and a compound carries its elements' errors in proportion.", "The states at the Fermi level are averaged over about 0.1 eV.", "A label such as Ti1 counts that element's sites, in the structure's order.", "The formation energy is relative to ω-Ti (lower in r²SCAN than its usual form), bcc V and antiferromagnetic bcc Cr.", "Our list of phases has no other structure of this formula, so none was compared.", "r²SCAN puts the magnetic metals Cr, Fe and Co too low in energy beside many of their compounds, so one that has been made can seem unstable, most of all where that element is among its competing phases. In our tests, the formation energies of CoSb, Co₂P, Zr₂Co, HfCo₂, FeGe, FeSi and Cr₃Si lay about 0.1 to 0.2 eV per atom above measured ones, but those of Pt's alloys with Cr or Fe (CrPt₃, FePt, FePt₃ and Fe₃Pt) lay about as far below."], "caution": "Some of these results are doubtful; see the notes after them.", "structure": {"cell": {"a": 7.729, "b": 5.001, "c": 8.739}, "sites": [["Ti", "4c", 0.1927, 0, 0], ["Ti", "4c", 0.3162, 0, 0.3324], ["V", "2a", 0, 0, 0.4974], ["V", "2b", 0.5, 0, 0.836], ["V", "4d", 0, 0.2473, 0.2499], ["Cr", "4c", 0.256, 0, 0.6633], ["Cr", "4e", 0.5, 0.2443, 0.0802]], "relaxed_in": "r²SCAN", "before_relaxation": {"source": "a guess, made by putting other elements into another crystal's structure, and relaxing or resizing it with learned potentials", "space_group": "Amm2", "cell": {"a": 7.841, "b": 4.943, "c": 8.742}, "sites": [["Ti", "4c", 0.1982, 0, 0], ["Ti", "4c", 0.3155, 0, 0.3304], ["V", "2a", 0, 0, 0.4964], ["V", "2b", 0.5, 0, 0.8337], ["V", "4d", 0, 0.2482, 0.2497], ["Cr", "4c", 0.2542, 0, 0.6626], ["Cr", "4e", 0.5, 0.2479, 0.0802]]}}, "values": {"formation_energy_eV_per_atom": 0.075, "energy_above_hull_meV_per_atom": 83, "cohesive_energy_eV_per_atom": 4.21, "band_gap_eV": 0.0, "states_at_fermi_level_per_eV_per_atom": 1.24, "unenhanced_sommerfeld_coefficient_mJ_per_K2_per_mol_of_atoms": 2.93, "density_g_per_cm3": 5.93, "volume_Å3_per_atom": 14.07, "magnetic_order": "antiferromagnetic", "kind_of_order_is_decided_in_this_method": false, "net_moment_μB_per_formula_unit": 0.0, "dimensions_of_bonding": 3, "is_polar": true, "nearest_neighbours_Å": {"Cr–Cr": 2.39, "V–Cr": 2.42, "Ti–Cr": 2.76, "Ti–V": 2.77}, "neighbours": {"Ti1": "5 Cr (2 at 2.76, 2 at 2.92 and 1 at 2.98 Å), 7 V at 2.77 to 2.93 Å and 4 Ti (1 at 2.98, 2 at 3.05 and 1 at 3.06 Å)", "Ti2": "5 V (2 at 2.83, 1 at 2.84 and 2 at 2.88 Å), 4 Ti (1 at 2.84, 2 at 3.05 and 1 at 3.06 Å) and 7 Cr (4 at 2.89, 1 at 2.93 and 2 at 2.94 Å)", "V1 and V3": "2 Cr at 2.45 to 2.47 Å, 4 V at 2.47 to 2.54 Å and 6 Ti at 2.83 to 2.93 Å [icosahedron]", "V2": "6 Cr (2 at 2.42, 2 at 2.46 and 2 at 2.58 Å) and 6 Ti (2 at 2.77 and 4 at 2.88 Å) [icosahedron]", "Cr1": "2 Cr at 2.39 Å, 4 V (1 at 2.42, 1 at 2.45 and 2 at 2.47 Å) and 6 Ti at 2.92 to 2.98 Å [icosahedron]", "Cr2": "4 Cr (2 at 2.39, 1 at 2.44 and 1 at 2.56 Å), 2 V at 2.46 and 2.58 Å and 6 Ti (2 at 2.76 and 4 at 2.89 Å) [icosahedron]"}, "lowest_mixture_of_other_formulas": [{"formula": "TiV2", "space_group": "I4/mmm", "share_of_atoms": 0.5, "formation_energy_eV_per_atom": -0.016, "structure_is_from": "Alexandria"}, {"formula": "Cr", "share_of_atoms": 0.333}, {"formula": "Ti", "share_of_atoms": 0.167}], "energy_above_that_mixture_meV_per_atom": 83}, "notes_on_the_results": {"notes": ["The relaxed crystal is itself among the listed phases, one built by analogy with a form of TiCrMn.", "The magnetic order is undecided, since the lowest states are too close to rank with confidence. DFT often gives a metal weak moments that the real one lacks, so this one's may not be real."]}, "run_times": {"relaxation_and_ground_state": ["The learned potential PET-OMat, first guess at the structure, which DFT may not use (12 atoms): 8 s on 4 vCPUs (Intel Xeon).", "r²SCAN single point, 5 runs (12 atoms): from 32 s (320 k-points, light settings) to 3.0 min (75 k-points, spin-polarised) on 4 vCPUs (Intel Xeon), summing to 6.5 min.", "r²SCAN single point, 24 runs: from 13 s (12 atoms, 600 k-points) to 5.2 min (24 atoms, 300 k-points, spin-polarised) on 16 vCPUs, summing to 27 min.", "r²SCAN relaxation, 5 runs: from 13 s (12 atoms, 256 k-points, 6 steps) to 2.9 min (24 atoms, 300 k-points, spin-polarised, 8 steps) on 16 vCPUs, summing to 6.0 min.", "r²SCAN single point (12 atoms, 256 k-points, spin-polarised, light settings): 4.5 min on 16 vCPUs (Intel Xeon).", "r²SCAN single point with band energies (24 atoms, 300 k-points, bands at 216 k-points, spin-polarised): 3.4 min on 16 vCPUs (AMD EPYC).", "Together these used 11 vCPU-hours."]}}